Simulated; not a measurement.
{"formula": "SrSeO4", "space_group": "P2_1/c", "property": "point defect", "of": {"defect": "O vacancy", "site": ["O", "4e", 0.4108, 0.2152, 0.1241]}, "method": {"name": "DD-RSH-CAM supercell at one k-point, with the atoms held where r²SCAN left them after a search in PBEsol, and corrected for its size", "program": "VASP 6.6.1, with our DFT code for the band gap and the permittivities, and pydefect 0.10.1 for the correction", "known_error": "Seven anion vacancies' levels were 0.2 eV from measured ones on average."}, "notes": ["In our tests on nine oxides of Zn, Cd or main-group metals, DD-RSH-CAM's gap was always wider than the measured one, by 0.7 eV on average. So this gap may be too wide, and levels may lie nearer one edge or both than is given.", "The remaining notes are on the crystal's structure and ground state.", "The gap in r²SCAN is typically 20 to 30% too narrow, by our tests."], "caution": "Some of these results are doubtful; see the notes after them.", "values": {"host_band_gap_eV": 8.65, "stable_charges": [2, 0], "further_charges_may_be_stable": true, "transition_levels": [{"charges": "+2/0", "above_valence_band_eV": 3.28, "below_conduction_band_eV": 5.36}]}, "structure": {"cell": {"a": 6.871, "b": 7.355, "c": 8.665, "beta": 127.03}, "sites": [["Sr", "4e", 0.1787, 0.1567, 0.2795], ["Se", "4e", 0.3085, 0.665, 0.1935], ["O", "4e", 0.1165, 0.6621, 0.6148], ["O", "4e", 0.1913, 0.5047, 0.2469], ["O", "4e", 0.3287, 0.6099, 0.0194], ["O", "4e", 0.4108, 0.2152, 0.1241]], "relaxed_in": "r²SCAN", "starting_structure": "a measured one from the Crystallography Open Database"}, "ground_state": {"method": "r²SCAN", "program": "our DFT code", "energy_above_hull_meV_per_atom": 0, "magnetic_order": "none"}, "notes_on_the_results": {"notes": ["Charges from +2 to 0 were calculated, in a supercell of 72 atoms whose images lie 10.1 Å apart. There, at one mean-value k-point, away from Γ, VASP relaxed eight defect structures with PBEsol, and then, with r²SCAN, the best at each charge that the defect held. A relaxation stops, often at its first step in the second functional, once it is predicted to gain under 4 meV more in the first or 8 meV in the second, and that gain is counted. One that runs out of steps may have up to 50 meV left. The size correction (after Kumagai and Oba) uses a static permittivity of 7.4 to 9.6 by axis. Of three sites it is on the one that is lowest at a charge of +2, by 0.23 and 0.98 eV in PBEsol. Its other charges were started only there, and on another site its levels may differ. Of the four sites that O has, only three were calculated.", "VASP then ran DD-RSH-CAM on three of the defect's structures and on the perfect cell, with the atoms held. Those are the states that were stable in r²SCAN or might become so, and the hybrid hasn't tested any other charge. The valence-band top is the perfect cell's highest level, moved by r²SCAN's step from its k-point to the true top, and the gap of 8.6 eV is DD-RSH-CAM's by our DFT code. DD-RSH-CAM's share of exact exchange falls from 100% at short range to 35% at long range, which is the inverse of the crystal's electronic permittivity, and is half way between at 0.3 Å.", "As the Fermi level rises through the gap, the defect's charge goes from +2 to 0. (+2/0) lies 3.28 eV above the valence-band top and 5.36 eV below the conduction-band bottom. It takes more than one electron at once (negative U), and there the charge +1 lies 0.14 eV higher. No negative state was found to be stable in the gap.", "Counting from the valence-band top, the study from r²SCAN's energies, in HSE06's gap of 6.0 eV, has (+2/+1) at 1.52 eV; (+1/0) at 1.57 eV. That puts (+2/+1) 4.45 eV and (+1/0) 4.40 eV below HSE06's conduction-band bottom.", "At a charge of +2, one O atom nearby moves 2.5 Å, into the empty site (so that the vacancy is then on that atom's site), and then has 1 Se at 1.62 Å. At a charge of 0, its nearest Se (at first 1.64 Å away) moves about 0.2 Å inwards.", "At a charge of 0, DD-RSH-CAM leaves a force of 2.4 eV/Å, net of any in the perfect cell, on an atom, so that state might gain up to some tenths of an eV by relaxing.", "No run was made at a negative charge, since the search stops where PBEsol shows no level of the defect's own for more electrons, so such a state isn't ruled out.", "At a charge of +2 the vacancy has moved from the site that is named to a neighbouring one, which may be of another kind. Only the nearest neighbours are listed, so longer bonds may be left out."]}, "run_times": {"this_property": ["Our DFT code, r²SCAN DFPT permittivity and Born charges with their ground state (24 atoms, 36 k-points, further k-points of its own for the field's response): 16 s on 16 vCPUs (AMD EPYC).", "Our DFT code, RPA@r²SCAN dielectric matrix at one q-point with its ground state (24 atoms, 2 k-points, 1,458 empty bands, 150 eV screening cutoff): 26 s on 16 vCPUs (AMD EPYC).", "Our DFT code, DD-RSH-CAM single point (24 atoms, 20 k-points): 1.8 min on 16 vCPUs (Intel Xeon).", "Our DFT code, DD-RSH-CAM's screened stand-in single point with band energies (24 atoms, 20 k-points, bands at 1 k-point): 2.6 min on 16 vCPUs (Intel Xeon).", "Our DFT code, r²SCAN single point (24 atoms, 36 k-points): 11 s on 4 vCPUs (AMD EPYC).", "Our DFT code, HSE06 single point with band energies (24 atoms, 20 k-points, bands at 1 k-point): 1.7 min on 16 vCPUs (Intel Xeon).", "Our DFT code, r²SCAN single point with band energies (24 atoms, 60 k-points, bands at 4 k-points): 24 s on 4 vCPUs (Intel Xeon Platinum 8488C).", "Our DFT code, r²SCAN DFPT Γ-point phonons, permittivity and Born charges with their ground state (24 atoms, 36 k-points, further k-points of its own for the field's response): 53 s on 16 vCPUs (AMD EPYC).", "pydefect, finite-size charge corrections, 10 runs: 2 to 4 s each on 4 vCPUs (AMD EPYC), summing to 32 s.", "Its runs, timed or not, include those on the perfect crystal, and the semilocal search for the defect's structures."]}}